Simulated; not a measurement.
{"formula": "Ag4IBr2Cl", "space_group": "I-42m", "property": "relaxed structure and formation energy", "method": {"name": "r²SCAN+rVV10", "program": "dft"}, "notes": ["A learned potential took the relaxation's first steps, and DFT finished it. No distortion of lower symmetry was looked for, except any that an order of spins or orbitals brings, so the crystal may be unstable against one.", "The values with spin–orbit coupling rest on a further run, with no atom moved. All the others leave it out.", "The hull is built from a list of measured and predicted phases of these elements, in the same method. Most of those were relaxed by a learned potential and then loosely by DFT, which in a few left the potential's cell as it was.", "In our tests the cohesive energies of 22 transition metals missed by 0.4 eV per atom on average, and a compound carries its elements' errors in proportion.", "Our list of phases has no other structure of this formula, so none was compared.", "r²SCAN+rVV10 puts Cu's and Ag's filled d levels too high, so such a compound's gap is typically 1 to 2 eV too narrow, and can close."], "values": {"formation_energy_eV_per_atom": -0.386, "energy_above_hull_meV_per_atom": 67, "cohesive_energy_eV_per_atom": 2.69, "band_gap_eV": 1.52, "gap_is_direct": true, "least_direct_gap_eV": 1.52, "density_g_per_cm3": 5.25, "volume_Å3_per_atom": 29.82, "magnetic_order": "none", "formation_energy_with_spin_orbit_eV_per_atom": -0.378, "band_gap_with_spin_orbit_eV": 1.43, "least_direct_gap_with_spin_orbit_eV": 1.43, "dimensions_of_bonding": 3, "is_polar": false, "nearest_neighbours_Å": {"Ag–Cl": 2.58, "Ag–Br": 2.69, "Ag–I": 2.8}, "neighbours": {"Ag": "1 Cl at 2.58 Å, 2 Br at 2.69 Å and 1 I at 2.80 Å [AgClBr₂I tetrahedron, angles 107 to 114°]", "I": "4 Ag at 2.80 Å", "Br": "4 Ag at 2.69 Å", "Cl": "4 Ag at 2.58 Å"}, "lowest_mixture_of_other_formulas": [{"formula": "AgBr", "space_group": "Fm-3m", "share_of_atoms": 0.5, "formation_energy_eV_per_atom": -0.436, "structure_is_from": "the Materials Project"}, {"formula": "AgCl", "space_group": "Fm-3m", "share_of_atoms": 0.25, "formation_energy_eV_per_atom": -0.673, "structure_is_from": "the Materials Project"}, {"formula": "AgI", "space_group": "P6_3mc", "share_of_atoms": 0.25, "formation_energy_eV_per_atom": -0.269, "structure_is_from": "the Materials Project"}], "energy_above_that_mixture_meV_per_atom": 67}, "structure": {"cell": {"a": 6.099, "c": 12.828}, "sites": [["Ag", "8i", 0.2341, 0.2341, 0.3749], ["I", "2a", 0, 0, 0], ["Br", "4d", 0, 0.5, 0.25], ["Cl", "2b", 0, 0, 0.5]], "relaxed_in": "r²SCAN+rVV10", "before_relaxation": {"source": "a calculated one from the Alexandria database", "space_group": "I-42m", "cell": {"a": 6.305, "c": 12.682}, "sites": [["Ag", "8i", 0.2377, 0.2377, 0.3754], ["I", "2a", 0, 0, 0], ["Br", "4d", 0, 0.5, 0.25], ["Cl", "2b", 0, 0, 0.5]]}}, "notes_on_the_results": {"notes": ["Through its 1 I, 2 Br and 1 Cl, Ag shares corners with 12 Ag (Ag–Cl/Br/I–Ag 103 to 113°).", "The formation energy is relative to fcc Ag, solid I₂, solid Br₂ and Cl₂ molecules.", "No moments survive from a start with parallel spins.", "The band gap is direct, at Γ."], "on_the_method": {"known_error": "On compounds with a large volume per atom in our tests, it missed measured formation enthalpies by 0.06 eV per atom and volumes by 1.7% on average. Its competing phases and elements may have used any of our builds. Put on one zero, their energies agreed within 0.13 meV per atom in nine of ten, but about one magnetic run in fifty ended in another state."}}, "run_times": {"relaxation_and_ground_state": ["The learned potential PET-MAD, first guess at the structure, which DFT may not use (8 atoms): 15 s on 4 vCPUs (Intel Xeon).", "r²SCAN+rVV10 single point, 3 runs (8 atoms): from 8 s (32 k-points) to 15 s (144 k-points) on 4 vCPUs (AMD EPYC), summing to 37 s.", "r²SCAN+rVV10 relaxation (8 atoms, 36 k-points, 7 steps): 17 s on 4 vCPUs (AMD EPYC).", "r²SCAN+rVV10 single point with band energies, 2 runs (8 atoms, 36 k-points): 8 s (bands at 3 k-points) and 17 s (bands at 49 k-points) on 4 vCPUs (AMD EPYC).", "r²SCAN+rVV10+SOC single point with band energies (8 atoms, 32 k-points, bands at 9 k-points): 7 s on 16 vCPUs (AMD EPYC).", "Together these used 8.1 vCPU-minutes."]}}